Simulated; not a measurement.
{"formula": "CaRuPF", "space_group": "P4/nmm", "property": "band gap", "method": {"name": "HSE06, without phonons or spin–orbit coupling", "program": "dft", "known_error": "In our tests HSE06 closed several narrow gaps, of up to 0.3 eV, and an optical one of 0.75 eV. A zero can also be false where the real crystal has a lower symmetry."}, "notes": ["The calculation keeps the crystal's symmetry, so it could miss a gap that needs orbitals or charges to order, or atoms to pair."], "structure": {"origin_choice": 2, "cell": {"a": 3.973, "c": 8.011}, "sites": [["Ca", "2c", 0.25, 0.25, 0.3446], ["Ru", "2a", 0.75, 0.25, 0], ["P", "2c", 0.25, 0.25, 0.8515], ["F", "2b", 0.75, 0.25, 0.5]], "relaxed_in": "r²SCAN", "starting_structure": "a calculated one, made by putting other elements into a structure from the Materials Project or the Crystallography Open Database and relaxing it with the learned potential PET-OMat"}, "values": {"band_gap_eV": 0.0}, "ground_state": {"method": "r²SCAN", "program": "dft", "energy_above_hull_meV_per_atom": 0, "band_gap_eV": 0.0, "magnetic_order": "none"}, "run_times": {"this_property": ["HSE06 single point with band energies (8 atoms, 128 k-points, bands at 3 k-points): 19 s on 16 vCPUs (AMD EPYC).", "HSE06 single point (8 atoms, 128 k-points): 13 s on 16 vCPUs (AMD EPYC).", "Together these used 8.5 vCPU-minutes."]}}